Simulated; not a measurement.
{"material": "amorphous SiO₂/largely crystalline HfO₂ with an oxide layer of 50% Hg and 50% Sn", "family": "dipole layers between amorphous silica and largely crystalline hafnia", "design": {"dopant": "Hg", "codopant": "Sn", "share": 50}, "added_cations_1e14_per_cm2": {"Hg": 3.63, "Sn": 3.63}, "method": "Learned potentials made this structure. NEP89 quenched the two films, and PET-MAD relaxed them, and then, with every mass set to 25 u, melted the middle of the stack at 5000 K, held it at 3200 K for 4.5 ps, cooled it to 1400 K in 9 ps and then to 100 K, and relaxed it. r²SCAN at 500 eV (PAW, Γ point, dipole correction) then relaxed it for up to 12 steps, towards 0.12 eV/Å. Atoms tagged 0 stayed where the potentials put them, and those tagged 2 moved as one body. The undoped stacks' and crystalline oxides' values were calculated beforehand in the DFT code, with the same PAW files. A threshold shift is the vacuum step of a blank, which is the same stack with a layer of HfO₂, less this stack's.", "check_against_measurements": "This method missed its check: for six elements, differences between mean shifts were 0.32 V off, where 0.25 was allowed and predicting no change gives 0.44. That supports a large change's direction, and not its size. The other quantities are unchecked. No measured shift was compared for Hg. No measured shift was compared for Sn.", "limits": "There is no silicon channel, gate metal or fixed charge, and the layer was put at the interface by hand. The potentials have no explicit long-range electrostatics. PET-MAD's energies favour large dipoles more than r²SCAN's do, so it probably exaggerates differences between layers. The slab's free faces can set its gap. The melt's height is fixed by an assumed volume for each oxide, which the added thickness mostly repeats.", "note": "This is one small glass. Its step scatters from glass to glass by 0.6 to 1.2 V, depending on the layer, so only the mean of many is a prediction. A state's shares are as the DFT code divides it among the atoms, and another division would give other shares.", "zero_of_the_shifts": "The blank only adds HfO₂ to HfO₂, which should shift nothing, yet its vacuum step lies 0.26 ± 0.05 V from that of the stack with no layer, for an unknown cause. So the zero of these shifts is unsure by about that much, and those from the blank were mostly more negative than the measured ones.", "threshold_shift_of_all_cells_V": {"mean": -0.387, "standard_error": 0.074, "cells": 104, "mean_from_the_stack_with_no_layer": -0.126}, "r2SCAN": {"vacuum_step_hafnia_less_silica_eV": 1.013, "slab_gap_eV": 1.651, "highest_filled_state_shares": {"Si": 0.0, "O": 0.89, "Hf": 0.04, "Hg": 0.07, "Sn": 0.0}, "lowest_empty_state_shares": {"Si": 0.49, "O": 0.51, "Hf": 0.0, "Hg": 0.0, "Sn": 0.0}, "threshold_shift_V": -3.096, "largest_force_left_eV_per_angstrom": 0.111, "dopants": {"Hg": {"effective_coordination_number": 2.32, "oxygen_bond_angstrom": 2.072, "share_of_its_oxygens_on_Si": 0.38, "share_of_its_oxygens_on_Hf": 0.62}, "Sn": {"effective_coordination_number": 5.35, "oxygen_bond_angstrom": 2.052, "share_of_its_oxygens_on_Si": 0.2, "share_of_its_oxygens_on_Hf": 0.75}}, "Si_O_Si_bridges": 43, "oxygens_on_one_Si": 9, "O_O_bonds": 0}, "structure_from_the_learned_potentials": {"cell_angstrom": [10.5, 10.5, 29.0], "elements": "Si Si Si O O Si O Si O O O O O Si O Si O Si O O O Si O O Si O O O O O Si Si Si O Si Si O Si O O O O Si O Si O O O O O Si Si O O O Si Si O O O Si O O Si O O O O O O O O Hf O O O Hf O O O O O O O O O O O Hf Hf O O O O Hf O Hf Hf Hf Hf Hf O O O O Hf O Hf O Hf Hf O O O O Hf O O Hf O Hf Hf Hf O O Hf Hf O Hf Hf O O O O Hf O O O O O O O O O O O O O Hg Hg O O Sn Sn O Sn O O O Hg O Sn Hg O", "tags": "10000010011110101010001000001111110011000001101000111111111011110110100012221221221222211111122111212121121212221121112221122111221221211122122111111111111111111111", "positions_angstrom": [[4.473, 5.984, 11.768], [4.351, 6.326, 8.703], [2.448, 8.462, 7.854], [2.838, 4.144, 6.014], [7.627, 9.33, 5.156], [5.653, 1.527, 7.604], [5.133, 0.775, 8.914], [7.677, 0.293, 5.851], [6.146, 0.677, 6.284], [3.208, 5.48, 12.647], [6.335, 9.745, 12.371], [3.919, 6.163, 10.24], [5.067, 7.441, 12.178], [7.079, 5.138, 5.957], [8.86, 10.133, 11.605], [1.261, 4.443, 6.264], [0.614, 4.958, 12.95], [0.442, 7.311, 6.205], [8.0, 6.673, 9.82], [1.574, 8.473, 6.471], [0.241, 3.421, 5.463], [9.214, 2.897, 5.779], [5.768, 4.72, 14.963], [8.537, 1.519, 5.12], [8.112, 7.9, 5.787], [5.745, 7.101, 8.545], [7.882, 7.853, 7.408], [10.353, 6.924, 7.656], [10.165, 7.61, 11.051], [0.371, 1.497, 11.321], [0.771, 8.628, 10.483], [9.787, 0.51, 10.644], [7.89, 8.228, 15.222], [8.605, 5.751, 12.239], [7.291, 6.694, 8.397], [4.309, 4.074, 6.693], [3.82, 9.367, 13.291], [7.814, 10.232, 12.855], [3.362, 9.729, 8.202], [4.557, 2.524, 7.005], [8.149, 4.062, 5.395], [8.451, 0.153, 7.269], [8.473, 1.536, 8.137], [0.108, 9.914, 9.774], [3.85, 0.059, 9.534], [7.405, 5.312, 7.548], [1.578, 7.973, 9.212], [3.285, 7.091, 7.769], [7.002, 2.208, 8.207], [9.685, 7.836, 5.352], [4.916, 9.044, 12.143], [9.169, 6.358, 10.905], [10.167, 5.34, 9.967], [2.234, 3.341, 11.475], [5.175, 6.512, 18.16], [2.312, 9.89, 12.981], [1.975, 1.76, 11.309], [8.93, 1.401, 9.643], [2.578, 0.942, 12.556], [4.376, 4.826, 8.127], [2.06, 4.314, 12.807], [5.747, 5.011, 11.968], [2.313, 3.368, 14.114], [0.275, 5.676, 8.577], [0.984, 4.418, 7.884], [2.72, 1.135, 9.984], [4.314, 9.556, 10.702], [9.368, 2.627, 7.377], [1.728, 9.06, 11.692], [7.318, 6.586, 5.222], [1.026, 5.926, 5.626], [5.529, 4.662, 5.767], [1.399, 10.101, 19.858], [3.867, 6.492, 22.057], [6.354, 1.246, 23.816], [3.867, 9.991, 22.059], [6.548, 3.127, 19.693], [6.397, 6.492, 21.86], [1.15, 6.488, 21.881], [5.814, 1.268, 20.07], [6.354, 4.743, 23.814], [3.555, 1.238, 23.877], [5.192, 4.697, 20.2], [8.794, 8.24, 23.88], [1.109, 4.738, 23.837], [6.354, 8.248, 23.81], [9.124, 2.985, 22.065], [0.392, 9.948, 17.996], [6.475, 9.874, 19.628], [6.397, 6.481, 19.758], [5.253, 8.226, 20.266], [0.054, 4.748, 20.261], [0.286, 4.238, 15.778], [6.396, 9.999, 21.856], [2.406, 6.489, 23.46], [8.848, 8.544, 16.488], [1.327, 6.477, 19.732], [3.888, 4.727, 18.323], [10.242, 1.237, 22.36], [9.318, 4.631, 18.539], [7.647, 9.99, 23.444], [7.655, 7.961, 19.342], [1.151, 9.99, 21.879], [5.738, 3.618, 17.888], [2.535, 4.735, 19.942], [2.406, 2.987, 23.46], [8.219, 4.933, 16.961], [10.239, 4.736, 22.362], [8.298, 10.302, 18.752], [7.647, 6.49, 23.447], [2.406, 9.989, 23.461], [9.124, 9.988, 22.063], [7.754, 5.024, 19.76], [2.856, 8.821, 16.728], [6.399, 2.988, 21.857], [1.573, 2.887, 19.795], [2.705, 1.22, 16.043], [10.492, 1.227, 20.129], [7.647, 2.986, 23.446], [3.554, 8.239, 23.876], [4.985, 4.741, 22.341], [1.757, 3.013, 16.405], [9.929, 5.433, 14.515], [1.151, 2.983, 21.878], [3.87, 2.99, 22.061], [9.447, 1.342, 18.055], [1.562, 10.172, 16.132], [2.835, 2.973, 18.166], [4.984, 8.243, 22.338], [4.987, 1.241, 22.34], [2.576, 1.126, 19.952], [1.11, 8.24, 23.837], [8.793, 4.736, 23.878], [6.323, 8.518, 15.527], [10.24, 8.239, 22.362], [5.87, 2.003, 15.369], [2.66, 6.448, 18.178], [10.471, 8.33, 20.204], [1.111, 1.241, 23.837], [8.797, 1.236, 23.879], [2.521, 8.405, 19.711], [9.124, 6.489, 22.068], [3.553, 4.741, 23.875], [5.258, 9.655, 18.112], [10.264, 6.53, 18.351], [0.161, 1.332, 16.199], [0.306, 3.067, 18.143], [8.408, 2.741, 19.114], [9.3, 1.574, 14.632], [2.105, 6.334, 15.756], [8.118, 1.959, 16.699], [0.369, 7.097, 15.037], [9.357, 8.434, 18.409], [3.938, 8.147, 18.256], [3.166, 4.611, 16.371], [6.99, 3.578, 16.165], [7.788, 1.271, 13.296], [8.291, 4.005, 14.365], [8.372, 9.246, 14.009], [4.233, 2.777, 14.495], [1.325, 9.79, 14.209], [6.997, 5.268, 13.509], [5.956, 0.007, 15.762], [8.056, 6.702, 14.61]]}, "structure_after_r2SCAN": {"cell_angstrom": [10.5, 10.5, 29.0], "elements": "Si Si Si O O Si O Si O O O O O Si O Si O Si O O O Si O O Si O O O O O Si Si Si O Si Si O Si O O O O Si O Si O O O O O Si Si O O O Si Si O O O Si O O Si O O O O O O O O Hf O O O Hf O O O O O O O O O O O Hf Hf O O O O Hf O Hf Hf Hf Hf Hf O O O O Hf O Hf O Hf Hf O O O O Hf O O Hf O Hf Hf Hf O O Hf Hf O Hf Hf O O O O Hf O O O O O O O O O O O O O Hg Hg O O Sn Sn O Sn O O O Hg O Sn Hg O", "tags": "10000010011110101010001000001111110011000001101000111111111011110110100012221221221222211111122111212121121212221121112221122111221221211122122111111111111111111111", "positions_angstrom": [[4.491, 6.072, 11.776], [4.351, 6.326, 8.703], [2.448, 8.462, 7.854], [2.838, 4.144, 6.014], [7.627, 9.33, 5.156], [5.653, 1.527, 7.604], [5.143, 0.764, 8.896], [7.677, 0.293, 5.851], [6.146, 0.677, 6.284], [3.198, 5.596, 12.612], [6.364, 9.833, 12.351], [3.942, 6.203, 10.238], [5.083, 7.533, 12.171], [7.079, 5.138, 5.957], [8.897, 10.22, 11.624], [1.261, 4.443, 6.264], [0.604, 5.014, 12.8], [0.442, 7.311, 6.205], [8.026, 6.698, 9.802], [1.574, 8.473, 6.471], [0.241, 3.421, 5.463], [9.214, 2.897, 5.779], [5.764, 4.957, 15.021], [8.537, 1.519, 5.12], [8.112, 7.9, 5.787], [5.745, 7.101, 8.545], [7.882, 7.853, 7.408], [10.353, 6.924, 7.656], [10.197, 7.645, 11.018], [0.411, 1.588, 11.274], [0.798, 8.688, 10.496], [9.822, 0.575, 10.653], [7.955, 8.408, 15.259], [8.595, 5.874, 12.252], [7.291, 6.694, 8.397], [4.309, 4.074, 6.693], [3.84, 9.462, 13.297], [7.833, 10.354, 12.862], [3.362, 9.729, 8.202], [4.557, 2.524, 7.005], [8.149, 4.062, 5.395], [8.451, 0.153, 7.269], [8.473, 1.536, 8.137], [0.13, 9.969, 9.78], [3.845, 0.083, 9.525], [7.405, 5.312, 7.548], [1.592, 8.023, 9.22], [3.285, 7.091, 7.769], [7.002, 2.208, 8.207], [9.685, 7.836, 5.352], [4.938, 9.136, 12.154], [9.19, 6.404, 10.905], [10.157, 5.346, 9.975], [2.293, 3.422, 11.412], [5.188, 6.847, 18.156], [2.336, 9.998, 12.985], [2.016, 1.843, 11.261], [8.942, 1.428, 9.634], [2.638, 1.023, 12.49], [4.376, 4.826, 8.127], [2.073, 4.405, 12.741], [5.764, 5.109, 12.0], [2.345, 3.496, 14.062], [0.25, 5.664, 8.58], [0.984, 4.418, 7.884], [2.729, 1.191, 9.923], [4.321, 9.611, 10.704], [9.368, 2.627, 7.377], [1.741, 9.136, 11.708], [7.318, 6.586, 5.222], [1.026, 5.926, 5.626], [5.529, 4.662, 5.767], [1.453, 10.447, 19.877], [3.932, 6.846, 22.069], [6.42, 1.6, 23.828], [3.933, 10.346, 22.071], [6.573, 3.464, 19.718], [6.462, 6.847, 21.872], [1.215, 6.842, 21.893], [5.852, 1.603, 20.079], [6.419, 5.098, 23.826], [3.62, 1.593, 23.889], [5.221, 5.043, 20.196], [8.86, 8.594, 23.892], [1.174, 5.093, 23.849], [6.42, 8.603, 23.822], [9.189, 3.34, 22.077], [0.428, 10.263, 18.003], [6.49, 10.211, 19.635], [6.408, 6.827, 19.774], [5.301, 8.577, 20.276], [0.11, 5.07, 20.258], [0.317, 4.454, 15.64], [6.462, 10.353, 21.868], [2.471, 6.844, 23.472], [8.968, 8.717, 16.483], [1.37, 6.81, 19.732], [3.897, 5.057, 18.314], [10.307, 1.591, 22.372], [9.326, 4.96, 18.575], [7.712, 10.345, 23.456], [7.684, 8.284, 19.337], [1.216, 10.345, 21.891], [5.751, 3.922, 17.904], [2.584, 5.089, 19.94], [2.471, 3.342, 23.472], [8.275, 5.153, 16.947], [10.304, 5.091, 22.374], [8.328, 10.605, 18.757], [7.712, 6.844, 23.459], [2.471, 10.344, 23.473], [9.189, 10.342, 22.075], [7.77, 5.365, 19.758], [2.872, 9.143, 16.686], [6.464, 3.343, 21.869], [1.595, 3.233, 19.805], [2.681, 1.502, 16.074], [10.538, 1.574, 20.115], [7.712, 3.341, 23.458], [3.62, 8.594, 23.888], [5.051, 5.096, 22.353], [1.75, 3.288, 16.432], [9.945, 5.6, 14.377], [1.216, 3.338, 21.89], [3.935, 3.345, 22.073], [9.462, 1.663, 18.083], [1.539, 10.46, 16.126], [2.851, 3.301, 18.179], [5.05, 8.598, 22.35], [5.052, 1.596, 22.352], [2.614, 1.479, 19.985], [1.175, 8.595, 23.849], [8.858, 5.091, 23.89], [6.405, 8.738, 15.609], [10.305, 8.594, 22.374], [5.879, 2.225, 15.404], [2.657, 6.772, 18.135], [10.522, 8.674, 20.211], [1.176, 1.595, 23.849], [8.862, 1.59, 23.891], [2.575, 8.75, 19.685], [9.19, 6.843, 22.08], [3.618, 5.095, 23.887], [5.278, 9.977, 18.107], [10.285, 6.853, 18.376], [0.13, 1.61, 16.193], [0.323, 3.4, 18.119], [8.429, 3.065, 19.132], [9.247, 1.785, 14.64], [2.119, 6.563, 15.638], [8.094, 2.193, 16.735], [0.419, 7.26, 14.771], [9.396, 8.751, 18.435], [3.952, 8.47, 18.207], [3.153, 4.884, 16.346], [6.99, 3.818, 16.215], [7.785, 1.403, 13.256], [8.274, 4.165, 14.354], [8.409, 9.403, 14.021], [4.235, 2.915, 14.52], [1.337, 10.005, 14.203], [6.976, 5.447, 13.563], [6.04, 0.232, 15.785], [8.065, 6.892, 14.601]]}, "run_times": ["melt and quench of 2 cells with the learned potential PET-MAD, 64 runs (164 atoms): 2,399 to 5,592 s each on 4 vCPUs (AMD EPYC, Intel Xeon).", "r²SCAN relaxation, 123 runs (164 atoms): 128 to 1,615 s each on 16 vCPUs (AMD EPYC, Intel Xeon).", "HSE06 single point, 4 runs (164 atoms): 412 to 1,012 s each on 16 vCPUs (AMD EPYC, Intel Xeon)."]}